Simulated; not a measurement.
{"formula": "C10H7ClN4", "space_group": "P-1", "property": "Bader charges", "method": {"name": "r²SCAN+rVV10, with Bader's analysis of the density", "program": "our DFT code", "known_error": "In our tests on over 100 crystals, our DFT code's and VASP's mean charges of an element differed by 0.01 e in the median, and by about 0.3 e at most, in perchlorates, where our DFT code's match a calculation with all the electrons."}, "notes": ["Sites are numbered by element in the order of the structure's list, and are given only where an element's atoms differ by 0.05 e or more.", "A Bader charge is not an oxidation state: in a salt it's usually smaller, and in an alloy it also counts how the atoms share the space.", "Our own script averages the atoms' charges, and gives any maximum of the density on a bond between two like atoms of a non-metal or metalloid to those atoms.", "The remaining notes are on the crystal's structure and ground state.", "In a crystal of molecules, the gap in r²SCAN+rVV10 was typically 35 to 45% narrower than by G₀W₀ in our tests."], "structure": {"cell": {"a": 4.012, "b": 10.998, "c": 11.194, "alpha": 113.42, "beta": 91.97, "gamma": 100.33}, "sites": [["C", "2i", 0.0183, 0.1226, 0.1676], ["C", "2i", 0.0256, 0.8243, 0.4833], ["C", "2i", 0.0331, 0.1187, 0.387], ["C", "2i", 0.0498, 0.8235, 0.6984], ["C", "2i", 0.1663, 0.7086, 0.4367], ["C", "2i", 0.1943, 0.7071, 0.6503], ["C", "2i", 0.2254, 0.675, 0.0723], ["C", "2i", 0.2508, 0.6501, 0.519], ["C", "2i", 0.2736, 0.6564, 0.7446], ["C", "2i", 0.2837, 0.6487, 0.9365], ["H", "2i", -0.0351, 0.6853, 0.0901], ["H", "2i", 0.0459, 0.1334, 0.5836], ["H", "2i", 0.1282, 0.033, 0.1299], ["H", "2i", 0.1521, 0.0318, 0.3503], ["H", "2i", 0.2117, 0.6636, 0.335], ["H", "2i", 0.2959, 0.5959, 0.0972], ["H", "2i", 0.3619, 0.5615, 0.4807], ["N", "2i", 0.0403, 0.8279, 0.9172], ["N", "2i", 0.1855, 0.7181, 0.8689], ["N", "2i", 0.4227, 0.5563, 0.7378], ["N", "2i", 0.4277, 0.5522, 0.8585], ["Cl", "2i", 0.4921, 0.8348, 0.1876]], "relaxed_in": "r²SCAN+rVV10", "starting_structure": "a measured one from the Crystallography Open Database"}, "values": {"mean_charges_e": {"C": 0.27, "H": 0.1, "N": -0.78, "Cl": -0.3}, "charges_of_unlike_sites_e": {"C1": 0.62, "C2": -0.02, "C3": -0.03, "C4": -0.01, "C5": 0.0, "C6": 0.01, "C7": 0.1, "C8": 0.01, "C9": 0.98, "C10": 1.05, "H1": 0.12, "H2": 0.07, "H3": 0.13, "H4": 0.07, "H5": 0.08, "H6": 0.15, "H7": 0.1, "N1": -0.73, "N2": -0.94, "N3": -0.72, "N4": -0.74}, "mean_basin_volumes_Å3": {"C": 9.4, "H": 5.9, "N": 13.5, "Cl": 29.9}}, "ground_state": {"method": "r²SCAN+rVV10", "program": "our DFT code", "energy_above_hull_meV_per_atom": 320, "magnetic_order": "none"}, "notes_on_the_results": {"notes": ["The remaining notes are on the crystal's structure and ground state.", "Its volume ends 6% smaller than in the measured structure from which it began. The calculation leaves out thermal and zero-point expansion."]}, "run_times": {"this_property": ["Our DFT code, r²SCAN+rVV10 single point with Bader charges (44 atoms, 108 k-points): 28 s on 16 vCPUs (AMD EPYC)."]}}